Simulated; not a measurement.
{"formula": "Cr5CoRh6", "space_group": "Immm", "property": "electric field gradients and quadrupole couplings", "method": {"name": "r²SCAN", "program": "dft", "known_error": "In our tests on 74 crystals, none a known magnet or with a U, 83 quadrupole couplings lay typically 10% from the measured ones, but small ones can be far off, and in four salts with nearly degenerate d orbitals Fe's Mössbauer splittings were mostly 1.6 to 3 times too large."}, "notes": ["The gradients are for atoms at rest. Vzz is the tensor's principal value of largest size. A coupling is the size of eQVzz/h, for the isotope's tabulated quadrupole moment Q (Stone, IAEA, INDC(NDS)-0833, 2021). A site's number counts its element's sites in the structure's order.", "The gradients are those of the magnetic state, whose order, uneven filling of the orbitals or slight distortion can give a site a gradient or an asymmetry that the structure's symmetry forbids. Where it makes a site's atoms differ, the largest is given. An NQR line leaves out the hyperfine field of that order, which would split it.", "The remaining notes are on the crystal's structure and ground state.", "r²SCAN puts the magnetic metals Cr, Fe and Co too low in energy beside many of their compounds, so one that has been made can seem unstable, most of all where that element is among its competing phases.", "r²SCAN can give a metal moments that are too large, or that the real one lacks, and can choose the wrong order.", "r²SCAN's large moments on Cr made several metals' volumes over 5% too large in our tests."], "caution": "Some of these results are doubtful; see the notes after them.", "structure": {"cell": {"a": 3.827, "b": 7.289, "c": 11.478}, "sites": [["Cr", "2a", 0, 0, 0], ["Cr", "4i", 0, 0, 0.3323], ["Cr", "4j", 0.5, 0, 0.1632], ["Co", "2d", 0.5, 0, 0.5], ["Rh", "4h", 0, 0.2424, 0.5], ["Rh", "8l", 0, 0.254, 0.1652]], "relaxed_in": "r²SCAN", "starting_structure": "a calculated one from the Alexandria database"}, "values": {"sites": {"Cr1": {"Vzz_1e21_V_per_m2": -0.66, "asymmetry": 0.76, "isotope": "53Cr", "quadrupole_coupling_size_MHz": 2.38, "highest_NQR_line_MHz": 1.3}, "Cr2": {"Vzz_1e21_V_per_m2": -0.79, "asymmetry": 0.27, "isotope": "53Cr", "quadrupole_coupling_size_MHz": 2.88, "highest_NQR_line_MHz": 1.46}, "Cr3": {"Vzz_1e21_V_per_m2": -0.77, "asymmetry": 0.19, "isotope": "53Cr", "quadrupole_coupling_size_MHz": 2.8, "highest_NQR_line_MHz": 1.41}, "Co": {"Vzz_1e21_V_per_m2": 0.43, "asymmetry": 0.99, "isotope": "59Co", "quadrupole_coupling_size_MHz": 4.42, "highest_NQR_line_MHz": 0.847}, "Rh1": {"Vzz_1e21_V_per_m2": 2.51, "asymmetry": 0.9}, "Rh2": {"Vzz_1e21_V_per_m2": 2.72, "asymmetry": 0.4}}}, "ground_state": {"method": "r²SCAN", "program": "dft", "energy_above_hull_meV_per_atom": 20, "magnetic_order": "antiferromagnetic"}, "notes_on_the_results": {"notes": ["At Co, a coarser mesh of k-points changes the gradient by 9%.", "By Löwdin's projections, Co's d orbitals hold 7.60 electrons, and dxy + dx²−y² − (dxz + dyz)/2 − dz² is +0.06, with z along the axis of Vzz. These counts move charge from anions to cations, so they compare only between sites with like neighbours, and to about 0.03 electron. A positive imbalance makes Vzz more positive, but uneven p orbitals, which aren't counted, often outweigh it.", "At Cr1, Cr2, Cr3, Rh1 and Rh2, a coarser mesh of k-points may change the gradient by up to a quarter, or by 0.04 × 10²¹ V/m² where it is small.", "Where the asymmetry is near 1, Vzz's sign and axis say little."]}, "run_times": {"this_property": ["r²SCAN single point with electric field gradients, 2 runs (24 atoms, spin-polarised): 64 s (270 k-points) and 88 s (576 k-points) on 16 vCPUs (AMD EPYC).", "r²SCAN single point (24 atoms, 270 k-points, spin-polarised): 2.3 min on 16 vCPUs (Intel Xeon).", "Together these used 77 vCPU-minutes."]}}